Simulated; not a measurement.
{"material": "amorphous SiO₂/largely crystalline HfO₂ with an oxide layer of 75% Nb and 25% Ca", "family": "dipole layers between amorphous silica and largely crystalline hafnia", "design": {"dopant": "Ca", "codopant": "Nb", "share": 75}, "added_cations_1e14_per_cm2": {"Ca": 1.81, "Nb": 5.44}, "method": "Learned potentials made this structure. NEP89 quenched the two films, and PET-MAD relaxed them, and then, with every mass set to 25 u, melted the middle of the stack at 5000 K, held it at 3200 K for 4.5 ps, cooled it to 1400 K in 9 ps and then to 100 K, and relaxed it. r²SCAN at 500 eV (PAW, Γ point, dipole correction) then relaxed it for up to 12 steps, towards 0.12 eV/Å. Atoms tagged 0 stayed where the potentials put them, and those tagged 2 moved as one body. The undoped stacks' and crystalline oxides' values were calculated beforehand in the DFT code, with the same PAW files. A threshold shift is the vacuum step of a blank, which is the same stack with a layer of HfO₂, less this stack's.", "check_against_measurements": "This method missed its check: for six elements, differences between mean shifts were 0.32 V off, where 0.25 was allowed and predicting no change gives 0.44. That supports a large change's direction, and not its size. The other quantities are unchecked. No measured shift was compared for Ca. No measured shift was compared for Nb.", "limits": "There is no silicon channel, gate metal or fixed charge, and the layer was put at the interface by hand. The potentials have no explicit long-range electrostatics. PET-MAD's energies favour large dipoles more than r²SCAN's do, so it probably exaggerates differences between layers. The slab's free faces can set its gap. The melt's height is fixed by an assumed volume for each oxide, which the added thickness mostly repeats.", "note": "This is one small glass. Its step scatters from glass to glass by 0.6 to 1.2 V, depending on the layer, so only the mean of many is a prediction. A state's shares are as the DFT code divides it among the atoms, and another division would give other shares.", "zero_of_the_shifts": "The blank only adds HfO₂ to HfO₂, which should shift nothing, yet its vacuum step lies 0.26 ± 0.05 V from that of the stack with no layer, for an unknown cause. So the zero of these shifts is unsure by about that much, and those from the blank were mostly more negative than the measured ones.", "threshold_shift_of_all_cells_V": {"mean": -0.289, "standard_error": 0.073, "cells": 126, "mean_from_the_stack_with_no_layer": -0.029}, "r2SCAN": {"vacuum_step_hafnia_less_silica_eV": -1.689, "slab_gap_eV": 3.689, "highest_filled_state_shares": {"O": 0.96, "Si": 0.03, "Hf": 0.0, "Ca": 0.0, "Nb": 0.01}, "lowest_empty_state_shares": {"O": 0.3, "Si": 0.01, "Hf": 0.02, "Ca": 0.01, "Nb": 0.66}, "threshold_shift_V": 0.3, "largest_force_left_eV_per_angstrom": 0.089, "dopants": {"Ca": {"effective_coordination_number": 5.43, "oxygen_bond_angstrom": 2.371, "share_of_its_oxygens_on_Si": 0.08, "share_of_its_oxygens_on_Hf": 0.75}, "Nb": {"effective_coordination_number": 4.81, "oxygen_bond_angstrom": 1.93, "share_of_its_oxygens_on_Si": 0.28, "share_of_its_oxygens_on_Hf": 0.52}}, "Si_O_Si_bridges": 44, "oxygens_on_one_Si": 8, "O_O_bonds": 0}, "structure_from_the_learned_potentials": {"cell_angstrom": [10.5, 10.5, 29.0], "elements": "O O O Si O O Si Si O O O O O O Si O O Si Si O O O Si O O Si Si Si Si O O O Si Si O O O O O O O O O Si O Si O O O O O O Si Si Si O Si O Si O Si O O Si O Si Si O O O O O O O Hf O O O Hf O O O Hf O O O O Hf Hf Hf O Hf Hf Hf O Hf Hf O Hf O Hf Hf O O O Hf Hf O O O O O Hf O O O Hf O O O Hf Hf O Hf O Hf Hf O O O O O O O O O Hf O O O O O O O Ca Ca O O Nb O O O O O O O O O O Nb Nb Nb O Nb O O O O Nb", "tags": "0010101110110011100001100000111101010111100011001100110001111111000011002121222112111212221121211121112122122111121222122221211111122211222212121111111111111111111111111", "positions_angstrom": [[1.993, 1.491, 8.681], [4.124, 2.274, 7.284], [2.651, 9.078, 11.94], [9.264, 4.665, 5.76], [0.334, 1.895, 10.617], [5.684, 2.677, 5.252], [6.198, 9.97, 8.626], [3.976, 3.629, 10.93], [8.813, 0.716, 10.794], [8.797, 4.752, 7.314], [7.921, 8.594, 11.637], [0.62, 5.755, 9.527], [2.145, 7.383, 7.744], [10.11, 0.345, 8.436], [6.408, 4.997, 10.751], [0.035, 8.634, 12.319], [3.227, 3.67, 9.519], [0.971, 0.713, 7.673], [4.201, 2.12, 5.678], [4.209, 0.537, 5.316], [8.827, 8.846, 5.769], [5.156, 2.579, 10.728], [9.609, 1.478, 9.562], [0.707, 1.694, 6.391], [6.186, 9.282, 5.749], [2.077, 8.446, 6.511], [9.853, 7.606, 6.079], [4.667, 9.713, 6.137], [5.752, 1.185, 11.213], [5.276, 8.4, 12.005], [9.512, 6.366, 11.571], [6.803, 4.589, 9.208], [0.854, 7.152, 8.709], [0.457, 5.702, 11.16], [7.365, 2.613, 7.383], [4.809, 5.009, 11.082], [4.688, 10.034, 7.725], [4.506, 0.338, 11.786], [1.65, 6.676, 11.693], [0.973, 8.342, 9.861], [4.572, 6.276, 14.654], [10.065, 7.369, 7.705], [2.804, 2.816, 5.105], [7.881, 3.848, 8.301], [6.258, 0.584, 9.786], [9.902, 1.386, 11.858], [1.689, 9.894, 7.116], [1.978, 3.761, 7.382], [0.633, 4.299, 11.912], [6.804, 6.523, 10.902], [3.549, 8.567, 5.836], [7.71, 10.076, 7.772], [4.132, 9.451, 12.491], [1.774, 3.859, 12.998], [2.926, 2.761, 8.251], [8.186, 3.61, 5.086], [1.425, 3.113, 5.997], [6.206, 8.581, 9.476], [9.123, 7.758, 12.314], [0.134, 0.59, 13.029], [6.506, 8.076, 10.994], [7.254, 4.106, 11.787], [6.776, 1.478, 12.425], [1.388, 8.248, 11.439], [9.304, 6.249, 5.343], [7.235, 2.443, 5.761], [7.643, 9.903, 6.162], [7.726, 0.898, 5.47], [8.941, 2.906, 9.174], [2.999, 3.231, 12.135], [0.268, 4.088, 5.426], [0.856, 7.983, 5.528], [8.341, 4.82, 23.861], [1.75, 2.924, 18.056], [1.796, 3.067, 23.485], [9.653, 3.104, 18.286], [8.338, 1.32, 23.857], [0.325, 10.068, 22.1], [9.711, 8.317, 22.386], [4.185, 1.211, 20.189], [1.419, 9.933, 15.117], [0.323, 3.069, 22.098], [2.605, 6.129, 15.446], [9.162, 6.08, 18.028], [9.554, 4.835, 20.291], [3.048, 10.075, 21.902], [4.122, 8.333, 20.191], [1.797, 10.068, 23.487], [1.797, 6.566, 23.481], [7.048, 6.567, 23.489], [4.059, 9.64, 14.115], [2.989, 3.015, 19.769], [4.463, 8.32, 22.383], [2.863, 10.052, 19.736], [3.091, 8.32, 23.853], [8.088, 10.29, 19.757], [8.225, 6.355, 19.759], [7.242, 4.932, 14.353], [7.044, 3.067, 23.486], [9.228, 2.514, 12.839], [8.372, 3.059, 19.814], [0.395, 4.838, 18.25], [0.648, 1.319, 23.913], [6.482, 9.534, 18.912], [3.091, 4.817, 23.852], [9.711, 1.318, 22.386], [0.313, 1.318, 18.425], [5.9, 8.322, 23.914], [5.573, 3.067, 22.095], [1.263, 2.8, 14.157], [9.544, 1.337, 20.282], [1.202, 4.837, 16.391], [2.197, 2.891, 16.059], [3.05, 6.569, 21.897], [4.484, 3.214, 18.417], [5.576, 6.57, 22.099], [4.458, 1.317, 22.386], [0.65, 4.821, 23.911], [4.041, 9.788, 17.91], [8.299, 10.068, 21.902], [7.046, 10.068, 23.486], [9.709, 4.818, 22.386], [8.341, 8.318, 23.859], [5.374, 4.995, 18.648], [0.65, 8.315, 23.912], [2.706, 6.668, 19.8], [0.176, 8.482, 18.49], [6.289, 5.04, 16.82], [4.181, 4.905, 20.325], [1.754, 4.78, 19.776], [7.04, 4.549, 19.687], [8.298, 6.568, 21.903], [0.326, 6.567, 22.092], [5.899, 4.818, 23.91], [7.169, 1.558, 19.304], [1.553, 8.442, 20.075], [4.462, 4.818, 22.381], [5.897, 1.317, 23.912], [3.044, 3.064, 21.898], [3.09, 1.32, 23.861], [1.242, 6.757, 18.282], [8.295, 3.072, 21.902], [9.196, 8.256, 20.032], [5.577, 10.069, 22.093], [5.329, 1.174, 18.104], [7.974, 6.62, 15.999], [9.26, 10.34, 15.042], [2.312, 5.111, 13.802], [7.306, 3.096, 13.418], [6.175, 8.024, 16.594], [3.139, 8.03, 16.237], [9.927, 8.143, 16.523], [5.526, 3.086, 14.157], [1.169, 7.332, 14.623], [4.048, 6.543, 18.224], [3.699, 4.256, 15.988], [9.418, 10.236, 18.293], [6.428, 6.899, 19.101], [3.391, 1.234, 16.224], [5.458, 4.761, 15.135], [10.407, 8.638, 14.836], [3.118, 9.823, 15.769], [8.263, 2.423, 15.041], [5.291, 8.225, 18.114], [1.447, 10.033, 18.062], [8.899, 7.652, 13.94], [1.692, 1.301, 19.921], [0.389, 1.721, 16.305], [9.886, 1.506, 14.659]]}, "structure_after_r2SCAN": {"cell_angstrom": [10.5, 10.5, 29.0], "elements": "O O O Si O O Si Si O O O O O O Si O O Si Si O O O Si O O Si Si Si Si O O O Si Si O O O O O O O O O Si O Si O O O O O O Si Si Si O Si O Si O Si O O Si O Si Si O O O O O O O Hf O O O Hf O O O Hf O O O O Hf Hf Hf O Hf Hf Hf O Hf Hf O Hf O Hf Hf O O O Hf Hf O O O O O Hf O O O Hf O O O Hf Hf O Hf O Hf Hf O O O O O O O O O Hf O O O O O O O Ca Ca O O Nb O O O O O O O O O O Nb Nb Nb O Nb O O O O Nb", "tags": "0010101110110011100001100000111101010111100011001100110001111111000011002121222112111212221121211121112122122111121222122221211111122211222212121111111111111111111111111", "positions_angstrom": [[1.993, 1.491, 8.681], [4.124, 2.274, 7.284], [2.683, 9.108, 11.893], [9.264, 4.665, 5.76], [0.373, 1.969, 10.536], [5.684, 2.677, 5.252], [6.21, 9.952, 8.617], [4.037, 3.602, 10.906], [8.923, 0.683, 10.811], [8.797, 4.752, 7.314], [7.959, 8.586, 11.617], [0.657, 5.751, 9.523], [2.145, 7.383, 7.744], [10.11, 0.345, 8.436], [6.454, 4.988, 10.744], [0.072, 8.638, 12.335], [3.268, 3.671, 9.508], [0.971, 0.713, 7.673], [4.201, 2.12, 5.678], [4.209, 0.537, 5.316], [8.827, 8.846, 5.769], [5.22, 2.564, 10.679], [9.616, 1.485, 9.548], [0.707, 1.694, 6.391], [6.186, 9.282, 5.749], [2.077, 8.446, 6.511], [9.853, 7.606, 6.079], [4.667, 9.713, 6.137], [5.811, 1.178, 11.19], [5.304, 8.398, 11.974], [9.566, 6.368, 11.557], [6.805, 4.611, 9.188], [0.854, 7.152, 8.709], [0.512, 5.709, 11.155], [7.365, 2.613, 7.383], [4.863, 4.977, 11.105], [4.688, 10.034, 7.725], [4.558, 0.349, 11.77], [1.691, 6.701, 11.682], [0.961, 8.345, 9.856], [4.69, 6.25, 14.618], [10.065, 7.369, 7.705], [2.804, 2.816, 5.105], [7.881, 3.848, 8.301], [6.319, 0.556, 9.78], [10.039, 1.399, 11.808], [1.689, 9.894, 7.116], [1.978, 3.761, 7.382], [0.714, 4.314, 11.91], [6.838, 6.513, 10.923], [3.549, 8.567, 5.836], [7.71, 10.076, 7.772], [4.17, 9.457, 12.451], [1.871, 3.859, 12.969], [2.926, 2.761, 8.251], [8.186, 3.61, 5.086], [1.425, 3.113, 5.997], [6.232, 8.555, 9.455], [9.158, 7.751, 12.3], [0.35, 0.647, 12.956], [6.541, 8.067, 10.975], [7.336, 4.084, 11.737], [6.868, 1.462, 12.374], [1.415, 8.269, 11.423], [9.304, 6.249, 5.343], [7.235, 2.443, 5.761], [7.643, 9.903, 6.162], [7.726, 0.898, 5.47], [8.909, 2.898, 9.189], [3.067, 3.184, 12.108], [0.268, 4.088, 5.426], [0.856, 7.983, 5.528], [8.462, 4.741, 23.786], [1.869, 2.861, 18.006], [1.917, 2.989, 23.41], [9.775, 3.033, 18.216], [8.459, 1.242, 23.782], [0.446, 9.99, 22.025], [9.832, 8.239, 22.312], [4.317, 1.136, 20.117], [1.506, 9.851, 15.077], [0.444, 2.991, 22.023], [2.728, 6.09, 15.412], [9.28, 6.008, 17.961], [9.681, 4.761, 20.214], [3.169, 9.996, 21.827], [4.259, 8.256, 20.114], [1.918, 9.99, 23.412], [1.918, 6.488, 23.406], [7.169, 6.489, 23.414], [4.118, 9.617, 14.077], [3.115, 2.942, 19.694], [4.584, 8.241, 22.309], [2.991, 9.984, 19.666], [3.212, 8.242, 23.778], [8.22, 10.21, 19.684], [8.344, 6.276, 19.683], [7.352, 4.878, 14.292], [7.165, 2.989, 23.411], [9.336, 2.5, 12.796], [8.496, 2.98, 19.74], [0.516, 4.766, 18.197], [0.769, 1.24, 23.838], [6.613, 9.458, 18.847], [3.212, 4.739, 23.777], [9.832, 1.24, 22.311], [0.438, 1.248, 18.36], [6.021, 8.243, 23.839], [5.694, 2.988, 22.021], [1.359, 2.816, 14.136], [9.674, 1.267, 20.208], [1.336, 4.777, 16.346], [2.318, 2.838, 16.013], [3.171, 6.491, 21.823], [4.605, 3.137, 18.344], [5.697, 6.491, 22.024], [4.579, 1.239, 22.311], [0.771, 4.742, 23.836], [4.167, 9.726, 17.844], [8.42, 9.99, 21.828], [7.167, 9.99, 23.411], [9.83, 4.74, 22.311], [8.462, 8.24, 23.784], [5.5, 4.918, 18.573], [0.771, 8.237, 23.837], [2.832, 6.59, 19.726], [0.306, 8.415, 18.433], [6.408, 4.966, 16.751], [4.308, 4.83, 20.247], [1.88, 4.709, 19.714], [7.169, 4.47, 19.602], [8.419, 6.49, 21.828], [0.446, 6.489, 22.017], [6.02, 4.74, 23.836], [7.313, 1.474, 19.222], [1.684, 8.378, 20.009], [4.583, 4.739, 22.307], [6.018, 1.239, 23.837], [3.165, 2.985, 21.824], [3.211, 1.241, 23.787], [1.361, 6.688, 18.226], [8.416, 2.993, 21.827], [9.323, 8.18, 19.962], [5.698, 9.991, 22.018], [5.476, 1.104, 18.045], [8.083, 6.541, 15.951], [9.37, 10.298, 14.892], [2.453, 5.109, 13.744], [7.424, 3.063, 13.363], [6.288, 7.956, 16.53], [3.255, 7.979, 16.185], [9.988, 8.113, 16.489], [5.632, 3.046, 14.089], [1.24, 7.258, 14.627], [4.159, 6.458, 18.141], [3.826, 4.193, 15.924], [9.55, 10.17, 18.231], [6.548, 6.812, 19.024], [3.488, 1.183, 16.169], [5.558, 4.718, 15.065], [10.486, 8.577, 14.798], [3.203, 9.778, 15.743], [8.4, 2.392, 14.991], [5.411, 8.154, 18.052], [1.586, 9.963, 17.987], [8.947, 7.598, 13.918], [1.82, 1.226, 19.856], [0.516, 1.654, 16.25], [10.026, 1.48, 14.592]]}, "run_times": ["melt and quench of 2 cells with the learned potential PET-MAD, 64 runs (169 atoms): 3,051 to 6,367 s each on 4 vCPUs (AMD EPYC).", "r²SCAN relaxation, 128 runs (169 atoms): 98 to 828 s each on 16 vCPUs (AMD EPYC, Intel Xeon).", "HSE06 single point, 3 runs (169 atoms): 492 to 898 s each on 16 vCPUs (AMD EPYC, Intel Xeon)."]}